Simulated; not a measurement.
{"formula": "CaAl4Si2O10(OH)2", "space_group": "Cc", "property": "Bader charges", "method": {"name": "r²SCAN, with Bader's analysis of the density", "program": "our DFT code", "known_error": "In our tests on over 100 crystals, our DFT code's and VASP's mean charges of an element differed by 0.01 e in the median, and by about 0.3 e at most, in perchlorates, where our DFT code's match a calculation with all the electrons."}, "notes": ["Sites are numbered by element in the order of the structure's list, and are given only where an element's atoms differ by 0.05 e or more.", "A Bader charge is not an oxidation state: in a salt it's usually smaller, and in an alloy it also counts how the atoms share the space.", "Our own script averages the atoms' charges, and gives any maximum of the density on a bond between two like atoms of a non-metal or metalloid to those atoms.", "The remaining notes are on the crystal's structure and ground state.", "The gap in r²SCAN is typically 20 to 30% too narrow, by our tests."], "values": {"mean_charges_e": {"Ca": 1.69, "Al": 2.58, "H": 0.59, "Si": 3.32, "O": -1.65}, "charges_of_unlike_sites_e": {"O1": -1.7, "O2": -1.46, "O3": -1.7, "O4": -1.69, "O5": -1.69, "O6": -1.69, "O7": -1.69, "O8": -1.69, "O9": -1.68, "O10": -1.7, "O11": -1.46, "O12": -1.7}, "mean_basin_volumes_Å3": {"Ca": 12.4, "Al": 3.3, "H": 2.3, "Si": 2.8, "O": 14.9}}, "structure": {"cell": {"a": 5.101, "b": 8.834, "c": 19.166, "beta": 95.6}, "sites": [["Ca", "4a", -0.0005, 0.0948, 0.0001], ["Al", "4a", 0.0359, 0.429, 0.1081], ["Al", "4a", 0.2504, 0.0828, 0.7502], ["Al", "4a", 0.2488, 0.4157, 0.75], ["Al", "4a", 0.4519, 0.2579, 0.8921], ["H", "4a", 0.1362, 0.1602, 0.1913], ["H", "4a", 0.3612, 0.3422, 0.3091], ["Si", "4a", 0.0452, 0.2415, 0.6049], ["Si", "4a", 0.4641, 0.0725, 0.3953], ["O", "4a", 0.038, 0.4463, 0.1976], ["O", "4a", 0.0453, 0.0668, 0.1982], ["O", "4a", 0.105, 0.245, 0.6897], ["O", "4a", 0.1371, 0.4008, 0.5714], ["O", "4a", 0.2106, 0.107, 0.5704], ["O", "4a", 0.2311, 0.2797, 0.0807], ["O", "4a", 0.2662, 0.3988, 0.9301], ["O", "4a", 0.2883, 0.2144, 0.4195], ["O", "4a", 0.3608, 0.0839, 0.9285], ["O", "4a", 0.3792, 0.2512, 0.8026], ["O", "4a", 0.4518, 0.4356, 0.3021], ["O", "4a", 0.4551, 0.0602, 0.3106]], "relaxed_in": "r²SCAN", "starting_structure": "a calculated one from the Materials Project"}, "ground_state": {"method": "r²SCAN", "program": "our DFT code", "energy_above_hull_meV_per_atom": 0, "magnetic_order": "none"}, "run_times": {"this_property": ["Our DFT code, r²SCAN single point with Bader charges (42 atoms, 96 k-points): 31 s on 16 vCPUs (AMD EPYC)."]}}